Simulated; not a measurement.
{"step": "SiH3CH3* → CH3* + SiH3*", "covered_by": "F*, 8 in the cell, or 5.1 a nm²", "face": "IrSi(011)", "about": "Part of a network of reactions for the thermal atomic layer deposition of IrSi on itself. The slab was cut from the crystal at rev-vdW-DF2's lattice (a = 5.556, b = 3.295, c = 6.265 Å), and is 7.4 Å thick, with its lowest 50% of atoms held and Si outermost. In rev-vdW-DF2 it had the lowest surface energy, by only 1 to 3%, of 38 endings of 9 low-index faces that aren't polar, each in its smallest cell, at chemical potentials midway between those of the film's equilibria with its two neighbouring solids. In rev-vdW-DF2's tests of this slab with Cl, CO and an adatom, a finer k-mesh than the energies' moved an energy of adsorption by up to 0.03 eV (1.6%), and more held layers by 0.07 eV (4.1%), where the percentages are of those energies' mean size.", "method": "Plane-wave PAW DFT in our DFT code. rev-vdW-DF2 made the structures and vibrations, from starts that learned potentials proposed, and r²SCAN+rVV10, optB88-vdW and RPBE are single points on those structures. optB88-vdW is close kin to rev-vdW-DF2, so their agreement shows little. RPBE has no dispersion, so it binds large fragments too weakly, to the slab and to each other. A star marks what is adsorbed. Energies are electronic, with no zero-point energy unless they say so. PET-MAD ran with D3 dispersion. The slab is Ir48Si48, with its lowest 48 atoms held, in a cell of 1.57 nm² by 25 Å, with a dipole correction. Its k-mesh is 2×2 shifted for structures and 2×2 shifted for energies, which are extrapolated from a Gaussian smearing of 0.2 eV. Each energy had a search for lower electronic states. rev-vdW-DF2's also tested for a magnet, and the other methods have spin only where it found one. In a bond or a structure the slab's atoms are marked (s) and the layer's (l), and z is from the slab's highest atom under the layer alone. Atoms count as bonded within 1.22 times the sum of their covalent radii plus 0.1 Å, and hollows of different stacking aren't told apart. Wavenumbers are with the slab held still, so by the reduced mass the stretch of a bond to one of its atoms is too low, by up to about half where that atom is much the lighter. The layer is held still too, so the stretch of a heavy atom's bond to one of its light atoms can be several times too low. The layer's copies are spectators, and whatever the equation names is added to them. Every structure has that same count, which stay whole on the slab but are arranged anew, and its energy is taken against the layer alone, as its own search arranged it, which needn't be the lowest way. What is added can squeeze the spectators into the rest of a small cell, which can cost more than on a wide face at this coverage. Only a metal atom that is added, bare or in a complex, may bond to spectators, and not if one of its ligands is their like. Any other bond to one counts as another species, and so as another step. Whether such a layer would form, or last at a process's temperature, isn't tested here. Each reactant and product is at its lowest found, in a cell of its own with the whole layer. But SiH3CH3* was sought by landing the free molecule, so a lower form may lie behind a barrier. A path may pass through such a form, and the values still count from the given one.", "the_layer_alone_in_rev-vdW-DF2": {"copies_by_their_bonds": {"F to 1 Si": 8}}, "search": "The learned potential PET-MAD began 36 scans and 80 guesses with the bonds half made, tried tops in 64 further arrangements of the spectators, and refined the lowest. DFT tried 1 of its lowest paths, and a lower one may exist. Moves between sites, of the spectators too, are taken to be faster than the step.", "known_errors": ["Against 15 barriers of small molecules on Ru, Rh, Ir and NiAl, derived from measurements (three are those of functionals that match molecular beams, one of them RPBE), the mean absolute error was 0.41 eV (46% of the mean size) in rev-vdW-DF2, 0.50 (55%) in r²SCAN+rVV10, 0.35 (39%) in optB88-vdW and 0.16 (18%) in RPBE. On average rev-vdW-DF2 put the 7 from the gas 0.56 eV (77%) too low, the 5 splittings on the surface 0.29 eV (31%) too low and the 3 recombinations 0.28 eV (22%) too high. In rev-vdW-DF2, 29 differences between them of over 0.2 eV (0.87 on average) were 58% off, and 86% had the right sign. So rev-vdW-DF2 missed our pass mark (0.2 eV and 25%, with differences under 50% off and 85% right in sign). RPBE met it. Trends between faces are barely tested. No measured case had a halogen, a precursor or a large ligand, or was on Mo or a silicide.", "That check is of clean faces. Among spectators only two values were checked, water's binding among O on Ru and CO's barrier to burning among O on Rh (with 0.44 of a layer, against the measured 0.5), and the mean absolute error was 0.18 eV (20% of the mean size) in rev-vdW-DF2, 0.33 (37%) in r²SCAN+rVV10, 0.18 (21%) in optB88-vdW and 0.27 (30%) in RPBE. These are too few for a pass.", "A lower arrangement may exist. A fragment that is no step's reactant has seldom had such a start.", "Of 161 random states and tops on covered faces, a search twice as long from another seed found one lower by over 0.1 eV for 29 (18%), by 1.12 eV at most, and only a higher one for 25. It found one for 1 of the 2 that had none.", "In 14 random cases with no spin in the narrower cells, VASP's r²SCAN+rVV10 gave the saddles' heights over their two ends within 0.008 eV of this program's on average (1.0% of their mean size), and 0.04 eV at worst."], "outcome": "The top is a saddle that was converged on DFT's forces, with a negative curvature along its mode. DFT relaxations from its two sides gave the structures before and after it. Those could stop at 0.05 eV/Å, so either may be a shelf and no true minimum.", "top_above_the_reactants_eV": {"covered": {"rev-vdW-DF2": 3.04, "r²SCAN+rVV10": 3.25, "optB88-vdW": 3.01, "RPBE": 3.33, "range": "0.32 eV, 10% of their mean size (0.24 eV without RPBE)"}}, "top_above_the_free_molecule_eV": {"covered": {"rev-vdW-DF2": 2.3, "r²SCAN+rVV10": 2.44, "optB88-vdW": 2.2, "RPBE": 3.34, "range": "1.14 eV, 44% of their mean size (0.24 eV without RPBE)", "signs": "agree"}, "clean": {"rev-vdW-DF2": 1.12, "r²SCAN+rVV10": 1.01, "optB88-vdW": 1.2, "RPBE": 1.89}}, "top_above_the_products_eV": {"covered": {"rev-vdW-DF2": 3.74, "r²SCAN+rVV10": 4.2, "optB88-vdW": 3.51, "RPBE": 3.58, "range": "0.69 eV, 18% of their mean size (0.69 eV without RPBE)"}}, "reaction_energy_eV": {"covered": {"rev-vdW-DF2": -0.7, "r²SCAN+rVV10": -0.95, "optB88-vdW": -0.5, "RPBE": -0.25, "range": "0.70 eV, 117% of their mean size (0.45 eV without RPBE)", "signs": "agree"}}, "rise_of_the_top_from_the_clean_face_eV": {"rev-vdW-DF2": 1.18, "r²SCAN+rVV10": 1.43, "optB88-vdW": 1.0, "RPBE": 1.45, "range": "0.45 eV, 36% of their mean size (0.43 eV without RPBE)", "signs": "agree"}, "rates": {"about": "By transition-state theory, at kT/h over the highest in free energy of the top and the two sides, with no tunnelling, diffusion or count of equivalent paths. Where two fragments meet, a constant is per site, and is to be multiplied by both coverages. The adsorbate's atoms vibrate harmonically on a rigid slab, with imaginary modes and those under 50 cm⁻¹ raised to that, which understates the entropy of what is loosely bound. They leave out the layer's own vibrations and the entropy of its arrangements.", "°C": [200, 300, 400], "forward": {"rev-vdW-DF2_zero_point_change_to_the_top_eV": -0.06, "rev-vdW-DF2_prefactor_over_the_top_at_300_°C_per_s": "1.8e+12", "log10_rate_constant_per_s": {"rev-vdW-DF2": [-19.5, -13.9, -10.0], "r²SCAN+rVV10": [-21.7, -15.8, -11.6], "optB88-vdW": [-19.2, -13.7, -9.8], "RPBE": [-22.6, -16.5, -12.2], "range": [3.4, 2.8, 2.4], "range_without_RPBE": [2.5, 2.1, 1.8]}}, "backward": {"rev-vdW-DF2_zero_point_change_to_the_top_eV": -0.08, "rev-vdW-DF2_prefactor_over_the_top_at_300_°C_per_s": "4.9e+13", "log10_rate_constant_per_s": {"rev-vdW-DF2": [-25.3, -18.4, -13.6], "r²SCAN+rVV10": [-30.3, -22.5, -17.1], "optB88-vdW": [-22.9, -16.5, -11.9], "RPBE": [-23.6, -17.1, -12.4], "range": [7.4, 6.0, 5.2], "range_without_RPBE": [7.4, 6.0, 5.2]}}, "from_the_gas": {"about": "Of an ideal gas that is trapped at every collision, and then either leaves or takes this step, on 15 sites a nm². It assumes a free way to where the path begins, which may be a ready hole in the layer, so the real chance may be orders of magnitude lower.", "collisions_per_site_and_s_at_10_Pa": [12000.0, 11000.0, 10000.0], "log10_chance_per_collision_if_the_way_in_is_free": {"rev-vdW-DF2": [-28.0, -23.6, -20.5], "r²SCAN+rVV10": [-29.4, -24.8, -21.6], "optB88-vdW": [-26.9, -22.7, -19.8], "RPBE": [-39.1, -32.8, -28.3], "range": [12.2, 10.1, 8.5], "range_without_RPBE": [2.5, 2.1, 1.8]}}}, "in_rev-vdW-DF2": {"apart": {"SiH3CH3*": "H to 1 Ir", "CH3*": "C to 1 Ir", "SiH3*": "Si to 2 Ir; H to 1 Ir"}, "along_the_path": {"before": {"eV_against_the_top_on_the_structures_mesh": -1.69, "parting_C1–Si5_Å": 1.85, "bonded": "H to 1 Si"}, "top": {"eV_against_the_top_on_the_structures_mesh": 0.0, "parting_C1–Si5_Å": 2.75, "bonded": "C to 1 Ir"}, "after": {"eV_against_the_top_on_the_structures_mesh": -1.37, "parting_C1–Si5_Å": 3.69, "bonded": "C to 1 Ir; Si to 1 Si"}}, "at_the_top": {"bonds_to_the_slab_Å": {"C1–Ir(s)": [2.09]}, "own_bonds_Å": {"C1–H2": 1.1, "C1–H3": 1.19, "C1–H4": 1.1, "H3–Si5": 1.79, "Si5–H6": 1.48, "Si5–H7": 1.48, "Si5–H8": 1.48}, "bader_charge_e": 0.33, "bader_charges_e": {"C1": -0.15, "H2": 0.08, "H3": -0.23, "H4": 0.05, "Si5": 2.42, "H6": -0.59, "H7": -0.62, "H8": -0.62}, "work_function_eV": {"the_layer_alone": 6.68, "with_it": 5.73}, "wavenumbers_cm-1": "97i 53 96 143 202 233 294 409 441 515 741 819 858 918 1027 1082 1247 1363 2023 2177 2216 2242 2960 3051", "to_the_nearest_spectators_Å": ["H2–F(l) 2.33", "H6–F(l) 2.79", "C1–F(l) 2.86"], "structure_Å": "C1 0.00 0.00 1.25; H2 -0.58 0.57 1.99; H3 1.10 0.47 1.22; H4 0.17 -1.03 1.61; Si5 2.22 1.01 2.51; H6 2.37 2.42 2.10; H7 1.30 0.77 3.64; H8 3.46 0.21 2.62; Ir(s) -0.59 0.22 -0.74; F(l) -1.42 2.71 1.60; F(l) 1.36 4.97 1.59; F(l) -2.61 -1.08 1.67"}}, "doubts": ["Some of these results are doubtful; see the notes after them."], "notes_on_the_results": {"doubts": ["On PET-MAD 7 of 56 starts of SiH3CH3* broke up, so it may split where it reaches the slab, as most of those starts put it in a ready hole in the layer. Its state is only the lowest that stayed whole.", "The top, with the layer, moves an atom of the slab by about 0.98 Å, so it doesn't simply lie on the face as that was cut."]}, "run_times": ["a search for a fragment's layers with the learned potential PET-MAD (120 atoms): 2,787 s on 16 vCPUs (AMD EPYC).", "anneals by molecular dynamics, and relaxations with a learned potential, and not DFT (104 atoms): 129 s on one shared H100.", "relaxations with a learned potential, and not DFT (104 atoms): 2 s on one shared H100.", "rev-vdW-DF2 relaxation of a slab in our DFT code, 2 runs (104 atoms): 118 to 225 s each on 16 vCPUs (AMD EPYC, Intel Xeon).", "rev-vdW-DF2 single point on a slab in our DFT code, with a search for lower electronic states, 4 runs (104 to 112 atoms): 55 to 395 s each on 16 vCPUs (AMD EPYC, Intel Xeon).", "a search for a fragment's poses with the learned potential PET-MAD (104 atoms): 305 s on 16 vCPUs (AMD EPYC).", "a search for a step's saddles with the learned potential PET-MAD, 2 runs (104 to 112 atoms): 3,815 to 5,036 s each on 16 vCPUs (AMD EPYC, Intel Xeon).", "a search for a fragment's poses among spectators with the learned potential PET-MAD (112 atoms): 814 s on 16 vCPUs (AMD EPYC).", "rev-vdW-DF2 search for a saddle and its ends in our DFT code, with the learned potential PET-MAD choosing the steps (112 atoms): 3,065 s on 16 vCPUs (AMD EPYC).", "r²SCAN+rVV10 single point on a slab in our DFT code, with a search for lower electronic states, 2 runs (104 to 112 atoms): 221 to 332 s each on 16 vCPUs (Intel Xeon).", "optB88-vdW single point on a slab in our DFT code, with a search for lower electronic states, 2 runs (104 to 112 atoms): 58 to 118 s each on 16 vCPUs (AMD EPYC, Intel Xeon).", "RPBE single point on a slab in our DFT code, with a search for lower electronic states, 2 runs (104 to 112 atoms): 43 to 82 s each on 16 vCPUs (Intel Xeon).", "rev-vdW-DF2 force constants of an adsorbate by finite differences in our DFT code, 2 runs (112 atoms): 414 to 813 s each on 16 vCPUs (AMD EPYC, Intel Xeon)."]}